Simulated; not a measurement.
{"formula": "Co2Ru2Ir5", "space_group": "P-1", "property": "magnetic ground state among collinear orders", "method": {"name": "r²SCAN", "program": "dft", "known_error": "On metals of V to Ni other than oxides and halides in our tests, it told rightly whether a magnet has a net moment or is an antiferromagnet in 82 of 96, made strong magnets' net moments 14% too large on average, and gave moments to 13 of 22 that have no magnetic order. Its competing phases and elements may have used any of our builds. Put on one zero, their energies agreed within 0.13 meV per atom in nine of ten, but about one magnetic run in fifty ended in another state."}, "notes": ["The moments are spins alone, and a site's is that within a sphere whose radius is about 0.4 of its atom's shortest bond.", "The values with spin–orbit coupling rest on a further run, with no atom moved and the spins started along c. All the others leave it out.", "r²SCAN puts the magnetic metals Cr, Fe and Co too low in energy beside many of their compounds, so one that has been made can seem unstable, most of all where that element is among its competing phases.", "Plain r²SCAN's moments in the antiferromagnetic metals that we tested were about right where the measured ones are large, but 1 to 2 μB too high where those are about 2 μB or less. Plain r²SCAN also gives moments, small or large, to many metals that have no magnetic order."], "caution": "Some of these results are doubtful; see the notes after them.", "structure": {"cell": {"a": 4.608, "b": 4.607, "c": 7.055, "alpha": 71.17, "beta": 71.26, "gamma": 60.05}, "sites": [["Co", "2i", 0.2182, 0.5561, 0.3341], ["Ru", "2i", 0.3349, 0.3345, 0.0018], ["Ir", "1a", 0, 0, 0], ["Ir", "2i", 0.1094, 0.7739, 0.6684], ["Ir", "2i", 0.4433, 0.1121, 0.6672]], "relaxed_in": "r²SCAN", "starting_structure": "a calculated one from the Alexandria database"}, "values": {"magnetic_order": "antiferromagnetic", "kind_of_order_is_decided_in_this_method": true, "net_moment_μB_per_formula_unit": 0.0, "site_moments_μB": {"Co": [1.77, -1.77], "Ru": [0.06, -0.06]}, "with_spin_orbit": {"sizes_of_spin_moments_μB": {"Co": 1.76}}, "without_it_on_the_same_k_points": {"sizes_of_spin_moments_μB": {"Co": 1.77}}, "list_of_orders": [{"order": "the ground state's order (spins opposed in none of the Co–Co pairs at 2.64 Å, none at 3.76 Å, none at 4.61 Å, all at 4.67 Å and all at 5.36 Å)", "energy_meV_per_magnetic_atom": -15.6}, {"order": "spins opposed in none of the Co–Co pairs at 2.64 Å, none at 3.76 Å, 3/4 at 4.61 Å, none at 4.67 Å and all at 5.36 Å", "energy_meV_per_magnetic_atom": -11.5}, {"order": "spins opposed in none of the Co–Co pairs at 2.64 Å, all at 3.76 Å, 5/8 at 4.61 Å, none at 4.67 Å and all at 5.36 Å", "energy_meV_per_magnetic_atom": -7.4}, {"order": "spins opposed in none of the Co–Co pairs at 2.64 Å, all at 3.76 Å, 5/8 at 4.61 Å, all at 4.67 Å and all at 5.36 Å", "energy_meV_per_magnetic_atom": -5.9}, {"order": "parallel spins", "energy_meV_per_magnetic_atom": 0}, {"order": "spins opposed in all of the Co–Co pairs at 2.64 Å, none at 3.76 Å, 5/8 at 4.61 Å, all at 4.67 Å and all at 5.36 Å", "energy_meV_per_magnetic_atom": 26}]}, "ground_state": {"method": "r²SCAN", "program": "dft", "energy_above_hull_meV_per_atom": 79}, "notes_on_the_results": {"notes": ["By their coarse meshes of k-points, the list's energies can be several meV off.", "Spins are parallel out to 4.61 Å, and opposed in all of the Co–Co pairs at 4.65 Å and in all at 5.33 Å. The spins form (001) layers 2.2 to 4.4 Å apart, two up and two down.", "This is the lowest state found from 17 collinear starts. The list's distances and energies, per Co, are from rougher runs with fewer k-points, on the structure relaxed from parallel spins. With the two compared states relaxed and with the full k-points, this state lies 16.8 meV per Co below parallel spins. The list leaves out further states, from +8.8 up."]}}